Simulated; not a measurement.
{"formula": "NaMn3V4O12", "space_group": "C2/m", "property": "band gap", "method": {"name": "HSE06, without phonons or spin–orbit coupling", "program": "dft", "known_error": "In our tests HSE06 and r²SCAN disagreed on which magnets are half-metals, as on Co₂MnSi and Co₂FeSi, and we have no test of one spin's gap against measurement."}, "notes": ["HSE06 exaggerates a metal's splitting of the spins, and can make a half-metal of one that really has no such gap, or no moments.", "The calculation keeps the crystal's symmetry, so it could miss a gap that needs orbitals or charges to order, or atoms to pair.", "The remaining notes are on the crystal's structure and ground state.", "The crystal's structure is within 0.1 Å of space group Im-3.", "r²SCAN+U can choose the wrong magnetic order, or give one to a crystal that really has none.", "With a U, an order of the d orbitals can distort a crystal far more than it really does."], "caution": "The crystal's structure or ground state is in some doubt; see the notes after the results.", "values": {"band_gap_eV": 0.0, "gap_of_one_spin_eV": 4.31, "sizes_of_the_largest_moments_within_atomic_spheres_μB": {"Mn": 3.69, "V": 1.19}}, "structure": {"cell": {"a": 10.368, "b": 7.376, "c": 7.32, "beta": 134.67}, "sites": [["Na", "2a", 0, 0, 0], ["Mn", "2b", 0, 0.5, 0], ["Mn", "2c", 0, 0, 0.5], ["Mn", "2d", 0, 0.5, 0.5], ["V", "4e", 0.25, 0.25, 0], ["V", "4f", 0.25, 0.25, 0.5], ["O", "4i", 0.3107, 0, 0.1288], ["O", "4i", 0.3131, 0, 0.5005], ["O", "8j", 0.0042, 0.1841, 0.313], ["O", "8j", 0.1847, 0.3065, 0.1789]], "relaxed_in": "r²SCAN+U (U = 1.7 eV on Mn and 1 eV on V)", "starting_structure": "a calculated one from the Materials Project"}, "ground_state": {"method": "r²SCAN+U", "program": "dft", "energy_above_hull_meV_per_atom": 40, "band_gap_eV": 0.0, "magnetic_order": "ferromagnetic", "kind_of_order_is_decided_in_this_method": false}, "notes_on_the_results": {"notes": ["The valence and conduction bands overlap, by at least 0.67 eV.", "It is a half-metal in HSE06: the minority spin has a gap of 4.31 eV, with the Fermi level about 2.8 eV above the gap's lower edge.", "In r²SCAN+U it is a half-metal too.", "The remaining notes are on the crystal's structure and ground state.", "The crystal's relaxation began in space group Im-3 with 20 atoms in the primitive cell, and didn't keep that symmetry.", "The crystal comes out as a metal with its U, which suits insulators: a U favours moments, and an order of charges or orbitals that would open a gap can be missed."]}, "run_times": {"this_property": ["HSE06 single point with band energies, 2 runs (20 atoms, 100 k-points, bands at 7 k-points, spin-polarised): 13 to 15 min each on 16 vCPUs (AMD EPYC).", "PBEsol+U single point, 2 runs (20 atoms, 16 k-points, spin-polarised): 15 s each on 4 vCPUs (AMD EPYC).", "PBEsol+U search for the lowest filling of the orbitals (20 atoms, 16 k-points, spin-polarised, light settings): 2.8 min on 4 vCPUs (AMD EPYC).", "Together these used 7.8 vCPU-hours."]}}